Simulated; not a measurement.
{"formula": "RbBe2P3O10", "space_group": "C2/c", "property": "point defect", "of": {"defect": "interstitial Be"}, "method": {"name": "DD-RSH-CAM supercell at one k-point, with the atoms held where r²SCAN left them after a search in PBEsol, and corrected for its size", "program": "VASP 6.6.1, with our DFT code for the band gap and the permittivities, and pydefect 0.10.1 for the correction"}, "notes": ["Charges from +2 to −4 were calculated, in a supercell of 128 atoms whose images lie 12.2 Å apart. There, at one mean-value k-point, away from Γ, VASP relaxed 15 defect structures with PBEsol, and then, with r²SCAN, the best at each charge that the defect held. A relaxation stops, often at its first step in the second functional, once it is predicted to gain under 4 meV more in the first or 8 meV in the second, and that gain is counted. One that runs out of steps may have up to 50 meV left. The size correction (after Kumagai and Oba) uses a static permittivity of 4.7 to 6.1 by axis.", "Each charge's spin was chosen at a k-point that splits degenerate levels, and in PBEsol unless another came close there, so a higher one may be the true one. Only its likeliest places were calculated, so a lower one may have been missed. Only the nearest neighbours are listed, so longer bonds may be left out.", "The remaining notes are on the crystal's structure and ground state.", "The gap in r²SCAN is typically 20 to 30% too narrow, by our tests."], "caution": "Some of these results are doubtful; see the notes after them.", "values": {"host_band_gap_eV": 10.8, "stable_charges": null, "transition_levels": [{"charges": "+2/0", "above_valence_band_eV": 6.15, "below_conduction_band_eV": 4.65}, {"charges": "0/-3", "above_valence_band_eV": null, "below_conduction_band_eV": null}, {"charges": "-3/-4", "above_valence_band_eV": 9.85, "below_conduction_band_eV": 0.95}]}, "structure": {"cell": {"a": 12.213, "b": 8.715, "c": 8.956, "beta": 117.4}, "sites": [["Rb", "4e", 0, 0.2001, 0.25], ["Be", "8f", 0.2438, 0.0438, 0.0623], ["P", "4e", 0, 0.6188, 0.25], ["P", "8f", 0.1828, 0.1849, 0.7467], ["O", "8f", 0.0486, 0.2709, 0.6523], ["O", "8f", 0.106, 0.4727, 0.8763], ["O", "8f", 0.1707, 0.0675, 0.8625], ["O", "8f", 0.1955, 0.115, 0.6018], ["O", "8f", 0.2246, 0.1893, 0.1629]], "relaxed_in": "r²SCAN", "starting_structure": "a measured one from the Crystallography Open Database"}, "ground_state": {"method": "r²SCAN", "program": "our DFT code", "energy_above_hull_meV_per_atom": 0, "magnetic_order": "none"}, "notes_on_the_results": {"notes": ["VASP then ran DD-RSH-CAM on seven of the defect's structures and on the perfect cell, with the atoms held. Those are the states that were stable in r²SCAN or might become so, and the hybrid hasn't tested any other charge. The valence-band top is the perfect cell's highest level, moved by r²SCAN's step from its k-point to the true top, and the gap of 10.8 eV is DD-RSH-CAM's by our DFT code. DD-RSH-CAM's share of exact exchange falls from 100% at short range to 44% at long range, which is the inverse of the crystal's electronic permittivity, and is half way between at 0.3 Å.", "The study in r²SCAN has these doubts. The closed shell at a charge of −2 came out unstable beside a stable open one, from whose structure it wasn't started. So a lower form or spin of it may have been missed, and its energy and levels aren't settled. The hybrid ran only on its structures, so a level beside a charge of −2 isn't settled here either.", "As the Fermi level rises through the gap, the defect's charge seems to go from +2 to 0, then −3, then −4. (+2/0) lies 6.15 eV above the valence-band top and 4.65 eV below the conduction-band bottom. It takes more than one electron at once (negative U), and there the charge +1 lies 1.34 eV higher. (0/−3) isn't settled, and came out 8.45 eV above the valence-band top and 2.36 eV below the conduction-band bottom. It takes more than one electron at once (negative U), and there the charge −1 lies 0.60 eV higher and −2 lies 0.03 eV higher. (−3/−4) lies 9.85 eV above the valence-band top and 0.95 eV below the conduction-band bottom.", "Counting from the valence-band top, the study from r²SCAN's energies, in HSE06's gap of 7.6 eV, has (+2/0) at 3.75 eV; (0/−3) at 5.96 eV. That puts (+2/0) 3.85 eV and (0/−3) 1.63 eV below HSE06's conduction-band bottom. Not all of that study's levels are settled.", "At a charge of +2, it has 3 O at 1.50 to 1.62 Å, and one O atom has moved 1.0 Å towards it. At a charge of 0, it has 3 O at 1.62 to 1.80 Å, and 2 O atoms have moved 1.1 to 1.2 Å off their sites. At a charge of −3, with one unpaired electron and 74% of the atoms' spin on one P and three O, it has 2 O at 1.53 to 1.58 Å, and 2 P atoms have moved 1.2 to 1.3 Å off their sites. At a charge of −4, it has 2 O at 1.63 to 1.75 Å, and 2 O atoms have moved 1.0 to 1.2 Å away from it.", "At a charge of −4, DD-RSH-CAM leaves a force of 1.8 eV/Å, net of any in the perfect cell, on an atom, so that state might gain up to some tenths of an eV by relaxing.", "At a charge of −3 or −4 the defect has more electrons than its kind usually holds. The extra electrons may be trapped on the host's atoms beside it, and no run shows whether they would be lower if trapped far away.", "In the study in r²SCAN, the last electron at a charge of −4 is bound hardly more deeply, if at all, than one that traps itself in the perfect crystal, which gains 1.75 eV with its self-interaction avoided. So it may belong or pass to the host, and that charge may not be stable. In our tests on nine oxides of Zn, Cd or main-group metals, DD-RSH-CAM's gap was always wider than the measured one, by 0.7 eV on average. So this gap may be too wide, and levels may lie nearer one edge or both than is given."], "on_the_method": {"known_error": "This sort of defect wasn't checked systematically, but donors' levels deeper than 0.1 eV were 0.4 eV from measured ones on average, and anion vacancies' 0.2 eV."}}, "run_times": {"this_property": ["Our DFT code, r²SCAN DFPT permittivity and Born charges with their ground state (32 atoms, 3×3×3 k-mesh, further k-points of its own for the field's response): 19 s on 16 vCPUs (AMD EPYC).", "Our DFT code, RPA@r²SCAN dielectric matrix at one q-point with its ground state (32 atoms, 1 k-point, 1,765 empty bands, 150 eV screening cutoff): 73 s on 16 vCPUs (Intel Xeon).", "Our DFT code, DD-RSH-CAM single point (32 atoms, 16 k-points): 2.8 min on 16 vCPUs (Intel Xeon).", "Our DFT code, DD-RSH-CAM's screened stand-in single point with band energies (32 atoms, 16 k-points, bands at 1 k-point): 67 s on 16 vCPUs (AMD EPYC).", "Our DFT code, r²SCAN single point (32 atoms, 3×3×3 k-mesh): 12 s on 4 vCPUs (AMD EPYC).", "Our DFT code, HSE06 single point with band energies (32 atoms, 16 k-points, bands at 1 k-point): 68 s on 16 vCPUs (AMD EPYC).", "Our DFT code, r²SCAN single point with band energies (32 atoms, 48 k-points, bands at 4 k-points): 10 s on 16 vCPUs (AMD EPYC).", "Our DFT code, r²SCAN DFPT Γ-point phonons, permittivity and Born charges with their ground state (32 atoms, 3×3×3 k-mesh, further k-points of its own for the field's response): 52 s on 16 vCPUs (AMD EPYC).", "pydefect, finite-size charge corrections, 25 runs: 2 to 4 s each on 4 vCPUs, summing to 60 s.", "Its runs, timed or not, include those on the perfect crystal, and the semilocal search for the defect's structures."]}}